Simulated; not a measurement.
{"property": "binding of a point defect to a dislocation", "host": "AlSb", "host_structure": "zinc-blende", "dislocation": "30° Shockley partial", "burgers_vector": "1/6⟨112⟩, 2.52 Å long", "line": "⟨110⟩", "glide_plane": "{111}", "core": "Sb core", "form": "glide set, with its core atoms paired along the line", "defect": "Be in place of Al", "series": ["Substitutes for Al, and its vacancy, at the 30° Shockley partial (Sb core) in AlSb, by defect", "Be in place of Al at the dislocations of AlSb, by dislocation"], "definition": "The defect's energy in the perfect crystal less that at its best place found at the core, each over the same cell without it, so that a positive value means attraction. The defect is defined by the atoms added and removed, and may take any shape. The main value has the Fermi level at the middle of each method's own gap, and on each side the charge that HSE06 makes stable there, among those found. The cores' own bands keep their filling.", "cell": "A periodic cell of 576 atoms, 17.5 Å long along the line, has two straight dislocations of opposite sign, joined by a ribbon of intrinsic stacking fault. Each lies 21 Å from the nearest other, and the cell was strained to cancel its mean stress, except along the line. The two cores are chemically unlike, and can carry opposite charges, which shifts each one's electrostatic potential. One dislocation takes the defect.", "method": "Plane-wave PAW DFT in our DFT code, at 0 K, with no vibrations or spin–orbit coupling. Every run has a cutoff of 330 eV (the middle of its fade, and below the program's default for many elements), with our DFT code's larger frozen core for Sb, and Gaussian smearing of 0.01 eV. r²SCAN relaxed the structures, at its own lattice. The values in HSE06 and a dielectric-dependent r²SCAN hybrid (9.7% exact exchange, which is 1/ε∞ in r²SCAN) are single points on those. Each supercell's energy follows our DFT code's search for lower electronic states, magnetic ones included. The reference is a perfect supercell of 576 atoms with the same length along the line. Forces are under 0.02 eV/Å, at the k-point (¼, ¼, ¼). Charged cells have Kumagai and Oba's correction, with r²SCAN's static permittivity (a mean of 11.6), and the two cells are aligned by the potential at the atoms farthest from the cores. A charge counts only where our own test finds its carriers bound to the defect, and not spread through the cell or along a core. A carrier that only a hybrid's own relaxation would trap is missed.", "search": "At the core the learned potential PET-MAD made 68 relaxations, from unlike sites and from random leaps. At each charge of the main search another learned potential relaxed 48 starts. DFT relaxed 24 structures: the lowest of those and some sites picked for their strain or bonding, and at other charges its own lowest and some with a bond opened. The perfect crystal was searched likewise, with 3 in DFT.", "known_errors": "This kind of calculation missed its small check against measurements. In Si, r²SCAN binds neutral O 44% and neutral B 90% more strongly than measured, and neutral Au 53% more weakly, though measurements average over sites. A weaker check of sites, mostly against images of nitride alloys, passed with 9 of 10: in eight cases in GaN, AlN and diamond (four from one experiment) r²SCAN puts the solute on the observed side of the core, as its size alone would, and in GaN it picks the dislocation that gathers more Al, but not the one that gathers more Mg. Binding energies in other hosts, and the charge levels, are unchecked. In 15 repeats, a cell with 1.8 times the atoms changed r²SCAN's binding by 0.025 eV (3%) on average, and by up to 0.08 eV (20%) for a charged dopant in GaAs. In 5, a longer line changed it by 0.016 eV (1%) on average. In 29 random cases, two searches from different seeds, one twice as wide and neither with exchanges of atoms, gave main values within 0.05 eV in 25. For a vacancy and an interstitial in SiC they differed by 0.6 and 0.7 eV (19 and 66%). In 6 cases the energy at some charge differed by over 0.1 eV, so the other charges and the levels are less sure. On 67 bindings in 14 semiconductors, r²SCAN in VASP differed by 0.024 eV (2%) on average, and at most by 0.18 eV (43%), for Cu in InP. That leaves out five in which VASP ended in another spin state, and those in which it gave no value. In 58 tests of r²SCAN, PBEsol and RPBE on small cells, these settings gave forces within 0.5% of those at 600 eV with the default cores.", "doubts": ["A charged defect's binding here includes the electrostatic potential of a charged line, which depends on the distance to the other core, and in a real crystal on its screening."], "charge": {"at_the_core": -1, "in_the_perfect_crystal": -1}, "binding_energy_eV": {"r²SCAN": 0.25, "HSE06": 0.26, "dielectric-dependent r²SCAN hybrid": 0.26}, "agreement": "All find attraction. They span 0.01 eV, or 4% of their mean size.", "by_charge": {"+1": {"r²SCAN at the core": "leaves holes in a band", "r²SCAN in the perfect crystal": "leaves holes in a band"}, "0": {"r²SCAN at the core": "leaves holes in a band", "r²SCAN in the perfect crystal": "leaves holes in a band"}, "−1": {"r²SCAN at the core": "4 Sb at 2.44–2.54 Å, 0.0 μB", "r²SCAN in the perfect crystal": "4 Sb at 2.50 Å, 0.0 μB", "binding_eV": {"r²SCAN": 0.25, "HSE06": 0.26}}, "−2": {"r²SCAN at the core": "4 Sb at 2.45–2.52 Å, 1.0 μB, but not stable while the clean core is neutral, so the core itself may hold these carriers", "r²SCAN in the perfect crystal": "not calculated"}, "−3": {"r²SCAN at the core": "4 Sb at 2.44–2.49 Å, 0.0 μB, but not stable while the clean core is neutral, so the core itself may hold these carriers", "r²SCAN in the perfect crystal": "not calculated"}}, "charge_levels": {"about": "Transitions between the charges that count, in eV above the perfect crystal's valence edge, so with no shallow, hydrogen-like ones. HSE06 has only the charges that r²SCAN makes stable in or near its gap, at the core or in the crystal. The core's are given only within the window in which the clean core stays neutral, as judged by the clean array's bands and by opening a bond to trap two carriers.", "r²SCAN": {"crystal's_gap": 1.52, "in_the_perfect_crystal": "none found", "window": [0.14, 0.78], "at_the_core": "none found", "binding_eV_with_the_Fermi_level_at_the_window's_ends": [0.25, 0.25]}, "HSE06": {"crystal's_gap": 1.79, "in_the_perfect_crystal": "none found", "window": [0.14, 1.01], "at_the_core": "none found", "binding_eV_with_the_Fermi_level_at_the_window's_ends": [0.26, 0.26]}}, "by_place": {"about": "r²SCAN's binding at each unlike place that it relaxed, with the charge −1 there and in the perfect crystal.", "columns": ["x from the core's middle (Å)", "y", "the clean site's volume (% over the crystal's)", "nearest atoms", "binding (eV)"], "rows": [[2.2, 0.0, -0.9, "4 Sb at 2.44–2.54 Å", 0.25], [-0.2, -3.7, -0.3, "4 Sb at 2.43–2.54 Å", 0.24], [-0.1, -3.7, 0.1, "4 Sb at 2.47–2.49 Å", 0.23], [2.1, 0.0, 7.0, "4 Sb at 2.51–2.56 Å", 0.17], [1.2, -7.3, -2.6, "4 Sb at 2.44–2.49 Å", 0.16], [2.1, 0.0, -0.9, "4 Sb at 2.51–2.56 Å", 0.15], [-9.6, 10.8, 0.1, "4 Sb at 2.50 Å", -0.02, "between the dislocations"]]}, "structures_in_r²SCAN": {"about": "Of the main states. Atoms are given in Å from the guest, with z along the line, and at the core y normal to {111}. The crystal's nearest neighbours are 2.68 Å apart. A Löwdin charge depends on its basis, and suits only a comparison of the two places.", "clean_core": {"period_ang": 8.74, "in_8.74_ang_of_line": {"rings_of_3_4_5_or_7_atoms": {"5": 3}, "atoms_without_their_four_usual_neighbours": {"Sb bonded to 3 Al and 1 Sb": 2}}, "shortest_and_longest_bonds_ang": {"Al–Sb": [2.63, 2.77], "Sb–Sb": [2.93, 2.93]}, "least_and_greatest_bond_angle_deg": [92, 124]}, "at_the_core": {"ang_from_the_core's_middle": 2.3, "side": "level with its middle", "clean_site's_Voronoi_volume_percent_over_the_crystal's": -0.9, "clean_site's_neighbours": {"Sb": 4}, "electron's_potential_energy_at_the_clean_site_over_the_far_atoms'_eV": -0.16, "nearest_atoms": "4 Sb at 2.44–2.54 Å", "ang_off_its_site": 0.05, "host_atoms_that_moved_over_0.3_bonds": 0, "Lowdin_charge_e": 1.3, "moment_added_to_the_cell_muB": 0.0, "charge_correction_eV": 0.06, "atoms": ["Be 0.00 0.00 0.00", "Sb -2.20 -1.03 -0.21", "Sb 1.25 -0.85 -1.94", "Sb -0.34 2.46 -0.39", "Sb 0.99 -0.86 2.17", "Sb -2.40 -1.09 -3.14", "Al -0.09 -0.01 -4.11", "Al 2.12 3.53 -0.28", "Al 3.54 0.00 2.20", "Al -1.67 3.45 1.67", "Al 1.35 -3.53 -1.92", "Al 3.72 0.00 -2.17", "Al -2.37 -3.65 0.38", "Al 1.30 -3.50 2.43", "Al -0.09 -0.03 4.50", "Al -4.54 0.00 0.76", "Al -1.69 3.45 -2.57", "Sb -0.39 2.60 3.98", "Sb 3.46 2.67 1.94"]}, "in_the_perfect_crystal": {"nearest_atoms": "4 Sb at 2.50 Å", "ang_off_its_site": 0.0, "host_atoms_that_moved_over_0.3_bonds": 0, "Lowdin_charge_e": 1.3, "moment_added_to_the_cell_muB": 0.0, "charge_correction_eV": 0.06, "atoms": ["Be 0.00 0.00 0.00", "Sb -2.35 -0.83 0.00", "Sb 0.00 2.50 0.00", "Sb 1.18 -0.83 2.04", "Sb 1.18 -0.83 -2.04", "Al -2.51 -3.49 0.00", "Al 1.26 -3.49 2.17", "Al -3.73 -0.01 -2.13", "Al 1.25 -3.49 -2.17", "Al -3.73 -0.01 2.13", "Al 2.46 3.53 0.00", "Al 3.71 -0.01 2.17", "Al -1.23 3.53 2.13", "Al -1.23 3.53 -2.13", "Al 3.71 -0.01 -2.17", "Al 0.03 -0.01 -4.31", "Al 0.03 -0.02 4.31"]}}, "run_times": ["r²SCAN relaxation of the host alone in the dipole's cell, with a search for lower electronic states, in our DFT code (576 atoms): 37 s on one H100.", "a search of a defect's sites and shapes, with the learned potential PET-MAD, 2 runs (576 atoms): 134 to 248 s each on 16 vCPUs (AMD EPYC, Intel Xeon).", "r²SCAN relaxation of the defect in the dipole's cell, with a search for lower electronic states, in our DFT code, 24 runs (576 atoms): 35 to 92 s each on one H100.", "relaxations with a learned potential, and not DFT, 8 runs (576 atoms): 3 to 10 s each on one shared H100.", "r²SCAN relaxation of the host after the guest has left, in the dipole's cell, with a search for lower electronic states, in our DFT code (576 atoms): 54 s on one H100.", "HSE06 single point of the defect in the dipole's cell, with a search for lower electronic states, in our DFT code, 3 runs (576 atoms): 63 to 67 s each on one H100.", "HSE06 single point of the host alone in the dipole's cell, with a search for lower electronic states, in our DFT code (576 atoms): 66 s on one H100.", "r²SCAN relaxation of carriers that the clean core traps, in the dipole's cell, with a search for lower electronic states, in our DFT code, 2 runs (576 atoms): 40 to 42 s each on one H100.", "HSE06 single point of carriers that the clean core traps, in the dipole's cell, with a search for lower electronic states, in our DFT code (576 atoms): 70 s on one H100.", "dielectric-dependent r²SCAN hybrid single point of the defect in the dipole's cell, with a search for lower electronic states, in our DFT code (576 atoms): 92 s on one H100.", "dielectric-dependent r²SCAN hybrid single point of the host alone in the dipole's cell, with a search for lower electronic states, in our DFT code (576 atoms): 89 s on one H100.", "r²SCAN relaxation of the host alone in the perfect supercell, with a search for lower electronic states, in our DFT code (576 atoms): 31 s on one H100.", "r²SCAN relaxation of the defect in the perfect supercell, with a search for lower electronic states, in our DFT code, 3 runs (576 atoms): 36 to 69 s each on one H100.", "HSE06 single point of the defect in the perfect supercell, with a search for lower electronic states, in our DFT code (576 atoms): 64 s on one H100.", "HSE06 single point of the host alone in the perfect supercell, with a search for lower electronic states, in our DFT code (576 atoms): 67 s on one H100.", "dielectric-dependent r²SCAN hybrid single point of the defect in the perfect supercell, with a search for lower electronic states, in our DFT code (576 atoms): 93 s on one H100.", "dielectric-dependent r²SCAN hybrid single point of the host alone in the perfect supercell, with a search for lower electronic states, in our DFT code (576 atoms): 93 s on one H100."]}